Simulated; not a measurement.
{"formula": "Cu2GaAlTe4", "space_group": "I-4", "property": "point defect", "of": {"defect": "Si on Ga's site"}, "method": {"name": "HSE06 supercell at one k-point, with the atoms held where r²SCAN+rVV10 left them after a search in PBEsol, and corrected for its size", "program": "VASP 6.6.1, with our DFT code for the band gap and the permittivities, and pydefect 0.10.1 for the correction", "known_error": "Twenty donors' levels were 0.13 eV from measured ones on average, but the eight deeper than 0.1 eV were 0.3 off and the worst 1.2."}, "notes": ["Charges from +1 to −1 were calculated, in a supercell of 48 atoms whose images lie 11.2 Å apart. There, at one mean-value k-point, away from Γ, VASP relaxed nine defect structures with PBEsol, and then, with r²SCAN+rVV10, the best at each charge that the defect held. A relaxation stops, often at its first step in the second functional, once it is predicted to gain under 4 meV more in the first or 8 meV in the second, and that gain is counted. One that runs out of steps may have up to 50 meV left. The size correction (after Kumagai and Oba) uses a static permittivity of 11.4 to 12.0 by axis.", "The remaining notes are on the crystal's structure and ground state.", "r²SCAN+rVV10 puts Cu's and Ag's filled d levels too high, so such a compound's gap is typically 0.6 to 1.1 eV too narrow, and can close.", "With spin–orbit coupling a gap in r²SCAN+rVV10 is usually too narrow, so it needn't be nearer the real one than the gap without."], "caution": "Some of these results are doubtful; see the notes after them.", "values": {"host_band_gap_eV": 1.59, "stable_charges": [1, 0, -1], "transition_levels": [{"charges": "+1/0", "above_valence_band_eV": 1.17, "below_conduction_band_eV": 0.42}, {"charges": "0/-1", "above_valence_band_eV": 1.18, "below_conduction_band_eV": 0.4}]}, "structure": {"cell": {"a": 6.009, "c": 11.95}, "sites": [["Cu", "2a", 0, 0, 0], ["Cu", "2c", 0, 0.5, 0.25], ["Ga", "2b", 0, 0, 0.5], ["Al", "2d", 0, 0.5, 0.75], ["Te", "8g", 0.2395, 0.2497, 0.1253]], "relaxed_in": "r²SCAN+rVV10", "starting_structure": "a calculated one from the Open Quantum Materials Database"}, "ground_state": {"method": "r²SCAN+rVV10", "program": "our DFT code", "energy_above_hull_meV_per_atom": 1, "magnetic_order": "none"}, "notes_on_the_results": {"notes": ["VASP then ran HSE06 on three of the defect's structures and on the perfect cell, with the atoms held. Those are the states that were stable in r²SCAN or might become so, and the hybrid hasn't tested any other charge. The valence-band top is the perfect cell's highest level, moved by r²SCAN's step from its k-point to the true top, and the gap of 1.6 eV is HSE06's by our DFT code. These values leave out spin–orbit coupling, which narrows the ground state's gap by 0.16 eV.", "As the Fermi level rises through the gap, the defect's charge goes from +1 to 0, then −1. (+1/0) lies 1.17 eV above the valence-band top and 0.42 eV below the conduction-band bottom. (0/−1) lies 1.18 eV above the valence-band top and 0.40 eV below the conduction-band bottom.", "Counting from the valence-band top, the study from r²SCAN+rVV10's energies, in the same gap, has (+1/0) at 1.12 eV; (0/−1) at 1.13 eV.", "At a charge of +1, it has 4 Te at 2.58 Å, where Ga had 4 Te at 2.64 Å. At a charge of 0, with one unpaired electron and 77% of the atoms' spin on one Si and four Te, it has 4 Te at 2.67 Å, where Ga had 4 Te at 2.64 Å. At a charge of −1, it has 2 Cu at 2.66 Å, 3 Te at 2.69 to 2.79 Å and 1 Al at 3.02 Å, where Ga had 4 Te at 2.64 Å (of which 1 Te is now 4.39 Å away), and lies 2.0 Å off the site.", "At a charge of −1 it has moved so far that it is really an interstitial beside a vacancy. Only the nearest neighbours are listed, so longer bonds may be left out.", "The charge 0 is stable by only 0.01 eV, which is within this method's error, so it may not be stable at all."]}, "run_times": {"this_property": ["Our DFT code, r²SCAN single point, 2 runs (8 atoms): 13 s (4×4×4 k-mesh) and 22 s (200 k-points) on 4 vCPUs.", "Our DFT code, r²SCAN single point with band energies, 3 runs (8 atoms): from 12 s (5×5×5 k-mesh, bands at 4 k-points) to 27 s (4×4×4 k-mesh, bands at 62 k-points) on 4 vCPUs (AMD EPYC), summing to 55 s.", "Our DFT code, HSE06 single point with band energies (8 atoms, 75 k-points, bands at 4 k-points): 96 s on 16 vCPUs (AMD EPYC).", "Our DFT code, r²SCAN DFPT Γ-point phonons, permittivity and Born charges with their ground state (8 atoms, 5×5×5 k-mesh, 8×8×8 k-mesh for the density and further k-points of its own for the field's response): 89 s on 16 vCPUs (AMD EPYC).", "pydefect, finite-size charge corrections, 13 runs: 2 to 3 s each on 4 vCPUs, summing to 28 s.", "Its runs, timed or not, include those on the perfect crystal, and the semilocal search for the defect's structures."]}}